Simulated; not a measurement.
{"formula": "BaP2", "space_group": "C2/m", "property": "electric field gradients and quadrupole couplings", "method": {"name": "r²SCAN+rVV10", "program": "dft", "known_error": "In our tests on 74 crystals, 83 quadrupole couplings of various elements lay typically 10% from the measured ones, and within 25% four times in five, though small ones can be far off."}, "notes": ["The gradients are for atoms at rest. Vzz is the tensor's principal value of largest size. A coupling is the size of eQVzz/h, for the isotope's tabulated quadrupole moment Q (Stone, IAEA, INDC(NDS)-0833, 2021). A site's number counts its element's sites in the structure's order."], "caution": "The crystal's structure or ground state is in some doubt; see the notes after the results.", "values": {"sites": {"Ba": {"Vzz_1e21_V_per_m2": -5.47, "asymmetry": 0.13, "Vzz_axis": "towards a neighbouring P", "isotope": "137Ba", "quadrupole_coupling_size_MHz": 31.2, "highest_NQR_line_MHz": 15.7}, "P1": {"Vzz_1e21_V_per_m2": -7.53, "asymmetry": 0.79}, "P2": {"Vzz_1e21_V_per_m2": -5.12, "asymmetry": 0.2}}}, "structure": {"cell": {"a": 10.411, "b": 4.783, "c": 9.124, "beta": 122.73}, "sites": [["Ba", "4i", 0.2354, 0, 0.2567], ["P", "4i", 0.4243, 0, 0.6689], ["P", "4i", 0.434, 0, 0.059]], "relaxed_in": "r²SCAN+rVV10", "starting_structure": "a calculated one from the Alexandria database"}, "ground_state": {"method": "r²SCAN+rVV10", "program": "dft", "energy_above_hull_meV_per_atom": 134, "magnetic_order": "none"}, "notes_on_the_results": {"notes": ["The remaining notes are on the crystal's structure and ground state.", "The crystal lies 134 meV per atom above another structure of this formula, one from the Materials Project in space group P2_1/c.", "In r²SCAN+rVV10, a gap as narrow as this crystal's is often half the real one, or less."]}, "run_times": {"this_property": ["r²SCAN+rVV10 single point with electric field gradients (6 atoms, 240 k-points): 20 s on 4 vCPUs (Intel Xeon)."]}}